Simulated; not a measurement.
{"title": "A matched pair for the selective deposition of Ru: RuO₄, with thiophene as the inhibitor, on TiN(100) and on Si₃N₄", "precursor": "RuO₄ [ruthenium tetroxide]", "inhibitor": "thiophene", "co-reactant": "H₂ [hydrogen]", "series": ["Selective deposition: RuO₄ [ruthenium tetroxide], after each inhibitor, on two surfaces. The first is bare TiN(100), and the second is amorphous Si₃N₄ with 4.3 NH₂ and 4.3 NH per nm²"], "method": "Plane-wave PAW DFT, on periodic slabs. Learned potentials quenched any glass and proposed the poses and paths, and r²SCAN+rVV10 refined the lowest, so it gives the structures, bond lengths and charges. The other functionals' energies are single points on those structures, with hybrids only where the slab has a gap. A lower pose or path may exist, and only a few sorts of first reaction were searched. On a layer those were up to three sorts at what is left of the surface, and one attack on the inhibitor.", "known_errors": "Such calculations failed our test of whether they predict a measured selectivity. A kinetic rule, which we fixed beforehand, turned their energies into a call of growth on one surface, on the other, or with no selectivity. It was right for 22 of 50 published cases (44%), where always saying “no selectivity” is right for 25. Of the 25 selective cases it got 6 and had 3 backwards, and it called 9 of the other 25 selective. Where all the functionals agreed it was right for 19 of 38. On 24 further cases it got 11, as does that same guess. This tests the slabs, the energies and that rule together, and says nothing of any one energy's accuracy. The simpler comparisons of rates that are given here weren't tested themselves, and neither they nor the methods' agreement should be read as a forecast of whether or where a film grows. Each surface is one small, ideal patch, which is taken to stay as it is. A rate is that of the most reactive site that was found, however scarce, so a face with few such sites can seem as reactive as one with many. Steps, grain boundaries, dirt, later reactions, the precursor's decomposition in the gas and the growth of nuclei are left out, so a ratio of first steps' rates isn't a film's selectivity. This method's transition states missed our check against measurements: r²SCAN+rVV10 put 18 of 19, mostly of small molecules on silicon and metals, lower against the gas than experiments do, and was off by 0.38 eV on average (76% of their mean size, or 3.7 decades in a rate at 250 °C), and rev-vdW-DF2 by 0.30 eV (59%). A second check judged r²SCAN+rVV10's mean errors by pass marks that we fixed beforehand. Its measurements are mostly of small molecules, and its desorptions mostly of weakly bound ones, near 200 K. The 55 free-energy barriers to desorption from metals were 22% off, mostly too high, which passes, but is no better than guessing one value for all (rev-vdW-DF2 was 30% off, mostly too low, and misses). Without Au and Ag r²SCAN+rVV10's error is 32%, which would miss. The 31 on bare oxides and graphite were 18% off, which passes (rev-vdW-DF2 was 29% off, and misses). The 20 prefactors of desorption were 1.5 decades off, mostly too high, which only just passes, but is no better than guessing one value for all. The 16 free-energy barriers to a first reaction on metals were 26% off, mostly too low, which misses (rev-vdW-DF2 was 26% off, mostly too low, and misses). The 14 free-energy barriers to a layer's decomposition on metals were 51% off, mostly too high, which misses, and is no better than guessing one value for all (rev-vdW-DF2 was 50% off, and misses). The worst was four times too high, in a perfect layer that left its fragments no free site, and 3 more layers gave no value. The 10 chances that a precursor reacts at a collision were 4.2 decades off, too high in 8, which misses, and is no better than guessing one value for all (rev-vdW-DF2 was 4.0 decades off, too high in 8, and misses). About half of those references are our estimates from the dose that saturates a face, whereas the calculation is for its best site. The 12 chances that H₂ or CH₄ reacts at a collision with a metal were 1.6 decades off, too high in 12, which passes (rev-vdW-DF2 was 1.0 decades off, too high in 10, and passes). The 43 full layers' densities were 27% off, which misses. On metals the outcome was right for 42 of 43 molecules that react on heating, and 18 of 27 that leave whole, which misses. Another 5 of its slowest cases hadn't ended. No rate was checked for a precursor of Mo, Ru or Hf, on a native oxide, or for any precursor on a layer. The Si₃N₄ slab isn't in its lowest form. The values here count from the slab as it was prepared, unless they say otherwise.", "definitions": "Energies are electronic ones, in eV, with no zero-point term. A binding energy, a top and a reaction energy count from the surface and the molecule apart, and are negative where they lie lower. A reaction's top is its highest saddle, or what stands in for one, and its products may lie higher still. Its barrier is that top above the whole molecule's bound state, as it's given. No barrier was searched between that state and the gas or a path's start, so the desorption barrier is taken as the binding's size. A reaction's values are those of the site where its path was followed, and its product may lie lower at another. A table of the fastest reaction's rates takes each method's own fastest at each temperature. But on a layer each reaction's way in from the gas was followed too, and gives the top where it's the harder step. A layer's loss counts from the intact layer, with any co-reactant apart. It's that of one of the better-held molecules, so a weaker one may go sooner, and the last ones later. A method that has no value for it is given r²SCAN+rVV10's in the fates. Those and the uptakes are a freshly dosed layer's, before any co-reactant. A star marks what is bound to the surface, and ·H a molecule or ligand that has taken up a hydrogen.", "rates": {"about": "Rates are by transition-state theory, from each named method's energies on r²SCAN+rVV10's structures, with a value for each temperature. The spread is the range of the methods' logarithms. rev-vdW-DF2 and optB88-vdW are close kin, so their agreement shows little. Gases are ideal, with their translation, rigid rotation, symmetry number and spin. Calculated vibrations are r²SCAN+rVV10's harmonic ones, of the whole molecule and of the surface's light atoms that it engages. A small imaginary one counts as real, and any under 50 cm⁻¹ is raised to that. Vibrations from the clean face are r²SCAN+rVV10's harmonic ones for the same sort of state without the inhibitor, so they leave out any entropy that crowding takes. Estimated vibrations come from a rule of ours, which turns a gas's rigid motions into soft vibrations and is fitted to calculated ones, so their prefactors are only typical ones. On 919 calculated states, most of them outside that fit, it misses the free energy's thermal part by 12% on average (about 13-fold in a rate at 280 °C), and by far more with bulky ligands, so it's shifted to match a like calculated state where there is one. Every site is taken to cover 0.2 nm², to match the calculated one, to ignore its neighbours and to trap each molecule that strikes it while it's empty. Desorption follows from that by detailed balance. “At once” marks a constant over kT/h, about 10¹³ s⁻¹, where this theory fails and no spread is given. A reaction's rate is how fast an unreacted site is converted for good, if that were its only reaction. A product can fall back until its by-product leaves, or until a further step uses it up, which is assumed to take a second. Only the time that a site spends unreacted is counted, so a rate can exceed that step's. A reaction with no barrier, whose product lies below the bound molecule, is taken straight from the gas, with no wait as that molecule, so its rate is an upper limit. A layer's group that leaves as a molecule counts as lost only once it's in the gas. An H atom that splits off an arriving molecule on a metal is assumed not to return. The rate includes the wait for a molecule, so it can't exceed the collisions, and methods that all reach that limit may still differ on the barrier. Tunnelling, other conformers and a weakly bound molecule's free gliding are left out, so the spread isn't the whole error. These are single steps on an ideal face, and not rates of growth.", "celsius": [150, 250, 350], "pressures_Pa": {"precursor": 10, "inhibitor": 100, "co-reactant": 100}}, "surfaces": {"TiN(100)": {"is": "bare TiN(100)", "work_function_eV": {"r²SCAN+rVV10": 2.79}}, "Si₃N₄": {"is": "amorphous Si₃N₄ with 4.3 NH₂ and 4.3 NH per nm²", "note": "This is one patch of 1.2 nm² of one glass, whose sites differ from each other and from other patches'. Its top has tetrahedra that share an edge, which may be unusually reactive.", "slab's_band_edges_from_the_vacuum_eV": {"r²SCAN+rVV10": {"highest_filled": -4.53, "lowest_empty": -0.76}, "HSE06-D3(BJ)": {"highest_filled": -5.15, "lowest_empty": -0.75}}}}, "precursor_on_the_clean_surfaces": {"TiN(100)": {"cell": "1.16 nm², 104 atoms before the gas, 3×3 k-points and 540 eV", "doubts": ["Some of these results are doubtful; see the notes after them."], "whole_molecule": {"held_by": "4 bonds between its O and the face's Ti and 1 bond between its Ru and the face's N", "shortest_distances_Å": {"its O to the face's Ti": 1.73, "its Ru to the face's N": 1.98}, "its_most_stretched_bond": "Ru–O, by 22%", "bader_charge_of_the_bound_molecule_e": -2.63, "binding_energy_eV": {"r²SCAN+rVV10": -8.75, "rev-vdW-DF2": -7.29, "optB88-vdW": -7.72, "spread": "1.46 eV (17%)"}, "vibrations": "calculated", "desorption": {"log10_rate_constant_per_second": {"r²SCAN+rVV10": [-85.8, -66.1, -52.7], "rev-vdW-DF2": [-68.4, -51.9, -40.8], "optB88-vdW": [-73.5, -56.1, -44.3], "spread": [17.4, 14.2, 11.9]}}}, "fastest_reaction_by_r²SCAN+rVV10_at_250_C": {"equation": "RuO₄ → RuO₂* + O* + O*, in which further bonds part too", "doubts": ["Some of these results are doubtful; see the notes after them."], "sort": "scission of its Ru–O bond", "lengths_at_its_top_Å": {"Ru–O, parting": 2.93}, "bader_charge_of_the_gas's_atoms_at_its_end_e": -3.13, "barrier_eV": {"r²SCAN+rVV10": 1.77, "rev-vdW-DF2": 1.67, "optB88-vdW": 1.65, "spread": "0.12 eV (7%)"}, "top_eV": {"r²SCAN+rVV10": -6.99, "rev-vdW-DF2": -5.62, "optB88-vdW": -6.07, "spread": "1.37 eV (20%)"}, "reaction_energy_eV": {"r²SCAN+rVV10": -7.85, "rev-vdW-DF2": -6.43, "optB88-vdW": -6.95, "spread": "1.42 eV (18%)"}, "vibrations": "calculated", "notes_on_the_results": {"doubts": ["By r²SCAN+rVV10 at 250 °C its product mostly falls back, so its rate rests on the assumed further step, and would be higher if that is quicker.", "One of its bonds parts where no saddle was located, so its saddle is that of another stage.", "Bonds other than its own changed too, and the energies include that."]}}, "notes_on_the_results": {"doubts": ["The bound molecule has a bond far longer than in the gas (Ru–O, by 22%), so it's only loosely called whole."]}}, "Si₃N₄": {"cell": "1.16 nm², 105 atoms before the gas, 1×1 k-points and 540 eV", "doubts": ["Some of these results are doubtful; see the notes after them."], "whole_molecule": {"held_by": "2 bonds between its O and the face's Si and 2 bonds between its Ru and the face's N", "shortest_distances_Å": {"its O to the face's Si": 1.71, "its Ru to the face's N": 2.25}, "its_most_stretched_bond": "Ru–O, by 12%", "bader_charge_of_the_bound_molecule_e": -1.37, "binding_energy_eV": {"r²SCAN+rVV10": -1.02, "rev-vdW-DF2": -0.7, "optB88-vdW": -0.89, "HSE06-D3(BJ)": -0.78, "spread": "0.32 eV (31%)"}, "vibrations": "calculated", "desorption": {"log10_rate_constant_per_second": {"r²SCAN+rVV10": [6.9, 9.0, 10.4], "rev-vdW-DF2": [10.8, 12.2, 13.1], "optB88-vdW": [8.5, 10.3, 11.5], "HSE06-D3(BJ)": [9.8, 11.4, 12.4], "spread": [3.9, 3.2, 2.7]}}}, "fastest_reaction_by_r²SCAN+rVV10_at_250_C": {"equation": "RuO₄ → RuO₄*, with new covalent bonds", "doubts": ["Some of these results are doubtful; see the notes after them."], "sort": "a reaction in which the face's Si–N bond parts", "lengths_at_its_top_Å": {"Si–N, parting": 2.58, "O–N, forming": 2.94, "O–Si, forming": 3.66}, "bader_charge_of_the_gas's_atoms_at_its_end_e": -1.26, "barrier_eV": {"r²SCAN+rVV10": 1.43, "rev-vdW-DF2": 1.03, "optB88-vdW": 1.08, "HSE06-D3(BJ)": 1.33, "spread": "0.40 eV (28%)"}, "top_eV": {"r²SCAN+rVV10": 0.4, "rev-vdW-DF2": 0.33, "optB88-vdW": 0.19, "HSE06-D3(BJ)": 0.55, "spread": "0.36 eV (90%)"}, "reaction_energy_eV": {"r²SCAN+rVV10": -1.44, "rev-vdW-DF2": -0.91, "optB88-vdW": -1.12, "HSE06-D3(BJ)": -1.99, "spread": "1.08 eV (75%)"}, "vibrations": "calculated and estimated", "notes_on_the_results": {"doubts": ["Its top has no imaginary vibration among the atoms that were moved, so it's very flat, or needs more of the face to move.", "Its reaction energy is that of a lower form of the product, to which no way was calculated."]}}, "other_reactions": [{"equation": "N–H* + RuO₄ → N–RuO₃(OH)*", "doubts": ["Some of these results are doubtful; see the notes after them."], "r²SCAN+rVV10": {"top_eV": 0.21, "reaction_energy_eV": -0.33}, "notes_on_the_results": {"doubts": ["At 250 °C its product mostly falls back.", "The total spin changes on its way, and that crossing wasn't calculated.", "A path with a saddle 0.94 eV lower was passed over, for its poorer product or its other stages."]}}], "notes_on_the_results": {"doubts": ["In r²SCAN+rVV10 both the bound molecule and the face have gained spin, so an electron has probably moved between them, and the binding includes that.", "D3's coefficients for Ru switch near these structures, by a step of about 0.11 eV for each such atom, so HSE06-D3(BJ)'s values are less sure.", "The program warned of the electronic state or energy of the bound molecule (changed order)."]}}}, "inhibitor_on_the_clean_surfaces": {"TiN(100)": {"cell": "1.16 nm², 104 atoms before the gas, 3×3 k-points and 510 eV", "whole_molecule": {"held_by": "2 bonds between its C and the face's Ti and 1 bond between its S and the face's Ti", "shortest_distances_Å": {"its C to the face's Ti": 2.27, "its S to the face's Ti": 2.57}, "its_most_stretched_bond": "C–S, by 8%", "bader_charge_of_the_bound_molecule_e": -1.03, "binding_energy_eV": {"r²SCAN+rVV10": -1.3, "rev-vdW-DF2": -0.91, "optB88-vdW": -1.06, "spread": "0.39 eV (30%)"}, "vibrations": "calculated", "desorption": {"log10_prefactor_per_second_at_250_C": 18.2, "log10_rate_constant_per_second": {"r²SCAN+rVV10": [3.3, 6.2, 8.1], "rev-vdW-DF2": [7.9, 9.9, 11.2], "optB88-vdW": [6.0, 8.4, 9.9], "spread": [4.6, 3.7, 3.1]}}}, "fastest_reaction_by_r²SCAN+rVV10_at_250_C": {"equation": "thiophene → C₄H₃S* + H*, by C–H scission, on the face's metal atoms", "doubts": ["Some of these results are doubtful; see the notes after them."], "sort": "scission of one of its C–H bonds on the face's metal atoms", "lengths_at_its_top_Å": {"C–H, parting": 1.69}, "bader_charge_of_the_gas's_atoms_at_its_end_e": -1.15, "barrier_eV": {"r²SCAN+rVV10": 1.83, "rev-vdW-DF2": 1.71, "optB88-vdW": 1.72, "spread": "0.12 eV (7%)"}, "top_eV": {"r²SCAN+rVV10": 0.54, "rev-vdW-DF2": 0.8, "optB88-vdW": 0.66, "spread": "0.26 eV (48%)"}, "reaction_energy_eV": {"r²SCAN+rVV10": -0.33, "rev-vdW-DF2": 0.04, "optB88-vdW": -0.17, "spread": "0.37 eV (112%)"}, "vibrations": "calculated", "log10_prefactor_per_second_at_250_C": 14.7, "notes_on_the_results": {"doubts": ["By r²SCAN+rVV10 at 250 °C its H could return within a second, so its rate holds only if that H is carried off."]}}, "log10_rate_of_the_fastest_reaction_per_site_per_second": {"r²SCAN+rVV10": [-3.8, -2.6, -1.9], "rev-vdW-DF2": [-6.4, -5.1, -4.0], "optB88-vdW": [-3.7, -3.7, -2.8], "spread": [2.7, 2.5, 2.1]}, "other_reactions": [{"equation": "thiophene → C₄H₄S*, with its ring open", "r²SCAN+rVV10": {"top_eV": -0.38, "reaction_energy_eV": -0.92}, "notes_on_the_results": {"doubts": ["At 250 °C its product mostly falls back."]}}, {"equation": "thiophene → C₄H₃S* + H*, by C–H scission, with the H going to the face's N", "r²SCAN+rVV10": {"top_eV": 0.39, "reaction_energy_eV": 0.07}, "notes_on_the_results": {"doubts": ["At 250 °C its product mostly falls back."]}}]}, "Si₃N₄": {"cell": "1.16 nm², 105 atoms before the gas, 1×1 k-points and 510 eV", "whole_molecule": {"held_by": "no bond or hydrogen bond, going by distances", "shortest_distances_Å": {"its H to the face's N": 2.52}, "bader_charge_of_the_bound_molecule_e": -0.01, "binding_energy_eV": {"r²SCAN+rVV10": -0.55, "rev-vdW-DF2": -0.49, "optB88-vdW": -0.62, "HSE06-D3(BJ)": -0.67, "ωB97M-V": -0.61, "spread": "0.18 eV (33%)"}, "vibrations": "calculated", "desorption": {"log10_prefactor_per_second_at_250_C": 15.7, "log10_rate_constant_per_second": {"r²SCAN+rVV10": [10.4, 11.4, 12.1], "rev-vdW-DF2": [11.2, 12.0, 12.6], "optB88-vdW": [9.6, 10.8, 11.5], "HSE06-D3(BJ)": [9.0, 10.3, 11.2], "ωB97M-V": [9.7, 10.8, 11.6], "spread": [2.2, 1.7, 1.4]}}}, "reactions": "None was found, of the sorts that are searched."}}, "inhibitor_layers": {"TiN(100)": {"form": "a layer of C₄H₃S from thiophene, held by C–Ti and S–Ti bonds (thiophene → C₄H₃S* + ½ H₂)", "doubts": ["Some of these results are doubtful; see the notes after them."], "molecules_in_the_cell": 7, "molecules_per_nm2": 3.9, "height_Å": 5.1, "bonds_to_the_face": {"S–Ti": {"for_each_molecule": 0.9, "mean_Å": 2.83}, "C–Ti": {"for_each_molecule": 1.0, "mean_Å": 2.15}}, "share_of_the_face_hidden_from_above": 0.89, "widest_opening_from_above_Å": 2.0, "widest_opening_with_one_missing_Å": 3.9, "energy_of_adding_the_first_eV": {"r²SCAN+rVV10": -0.48, "rev-vdW-DF2": -0.26, "optB88-vdW": -0.39, "spread": "0.22 eV (46%)"}, "loss_by_H₂": {"equation": "C₄H₃S* + H₂ → thiophene + H*", "top_eV": {"r²SCAN+rVV10": 0.41, "rev-vdW-DF2": 0.43, "optB88-vdW": 0.5, "spread": "0.09 eV (22%)"}, "reaction_energy_with_the_by_product_in_the_gas_eV": {"r²SCAN+rVV10": 0.75, "rev-vdW-DF2": 0.7, "optB88-vdW": 0.85, "spread": "0.15 eV (20%)"}, "vibrations": "calculated", "log10_rate_per_molecule_per_second": {"r²SCAN+rVV10": [-2.0, -1.0, -0.3], "rev-vdW-DF2": [-2.2, -1.2, -0.5], "optB88-vdW": [-3.1, -1.8, -1.0], "spread": [1.1, 0.8, 0.7]}}, "notes_on_the_results": {"doubts": ["By r²SCAN+rVV10 this form wouldn't be taken up in 100 s at 100 Pa and then stay for a second, between 100 and 300 °C, so the layer may not form.", "The program warned of the cell with 6 molecules (density in vacuum).", "The program warned of the cell with 7 molecules (density in vacuum).", "The program warned of the cell with 8 molecules (density in vacuum).", "The program warned of the layer with a hole (density in vacuum)."]}}, "Si₃N₄": {"no_layer": "No layer was built, since by r²SCAN+rVV10 the whole molecule leaves within a second even at 100 °C, and no reaction that was found would leave a lasting product within an hour at 1 kPa and up to 400 °C."}}, "precursor_on_a_full_layer": {"TiN(100)": {"note": "These take the layer as given, though r²SCAN+rVV10 doesn't show it to stay at 150 or 250 °C.", "cell": "1.78 nm², with 216 atoms in the slab and its layer, 2×2 k-points and a cutoff of 540 eV", "whole_molecule": {"held_by": "bonding of its O to the face's Ti", "shortest_distances_Å": {"its O to the face's Ti": 1.76}, "height_of_its_Ru_above_the_undisturbed_layer's_highest_heavy_atom_Å": -1.1, "bader_charge_of_the_bound_molecule_e": -1.57, "binding_energy_eV": {"r²SCAN+rVV10": -4.23, "rev-vdW-DF2": -3.28, "optB88-vdW": -3.61, "spread": "0.95 eV (22%)"}, "vibrations": "estimated", "desorption": {"log10_prefactor_per_second_at_250_C": 17.8, "log10_rate_constant_per_second": {"r²SCAN+rVV10": [-32.3, -22.7, -16.2], "rev-vdW-DF2": [-21.0, -13.5, -8.5], "optB88-vdW": [-24.9, -16.7, -11.2], "spread": [11.3, 9.2, 7.7]}}}, "reactions": "No further reaction was searched, since in the learned potential the precursor reacts freely with the face itself. The products of scission of its Ru–O bond didn't keep their bonds as DFT relaxed them."}}, "precursor_on_a_layer_with_one_molecule_missing": {"TiN(100)": {"note": "These take the layer as given, though r²SCAN+rVV10 doesn't show it to stay at 150 or 250 °C.", "cell": "1.78 nm², with 208 atoms in the slab and its layer, 2×2 k-points and a cutoff of 540 eV", "not_searched": ["No further reaction was searched, since in the learned potential the precursor reacts freely with the face itself."], "whole_molecule": {"held_by": "bonding of its O to the face's Ti", "shortest_distances_Å": {"its O to the face's Ti": 1.76}, "height_of_its_Ru_above_the_undisturbed_layer's_highest_heavy_atom_Å": -1.1, "bader_charge_of_the_bound_molecule_e": -1.53, "binding_energy_eV": {"r²SCAN+rVV10": -4.86, "rev-vdW-DF2": -3.99, "optB88-vdW": -4.39, "spread": "0.87 eV (18%)"}, "vibrations": "estimated", "desorption": {"log10_prefactor_per_second_at_250_C": 17.8, "log10_rate_constant_per_second": {"r²SCAN+rVV10": [-39.8, -28.8, -21.3], "rev-vdW-DF2": [-29.5, -20.4, -14.3], "optB88-vdW": [-34.2, -24.3, -17.5], "spread": [10.3, 8.4, 7.0]}}}, "fastest_reaction_by_r²SCAN+rVV10_at_250_C": {"equation": "RuO₄ → its products* (Ru–O parted)", "doubts": ["Some of these results are doubtful; see the notes after them."], "sort": "the reaction of a pose as DFT relaxed it", "reaction_energy_eV": {"r²SCAN+rVV10": -7.16, "rev-vdW-DF2": -5.91, "optB88-vdW": -6.31, "spread": "1.25 eV (17%)"}, "vibrations": "estimated", "notes_on_the_results": {"doubts": ["No barrier was found on the path to its product, so its rate is an upper limit.", "That nothing hinders its way from the gas is the learned potential's finding alone.", "Other bonds changed too, or an inhibitor was pushed up, and the energies include that."]}}, "log10_rate_of_the_fastest_reaction_per_site_per_second": {"r²SCAN+rVV10": [4.3, 4.3, 4.2], "rev-vdW-DF2": [4.3, 4.3, 4.2], "optB88-vdW": [4.3, 4.3, 4.2], "spread": [0.0, 0.0, 0.0]}, "other_reactions": [{"equation": "RuO₄ → RuO₃* + O*", "doubts": ["Some of these results are doubtful; see the notes after them."], "r²SCAN+rVV10": {"top_eV": -6.11, "reaction_energy_eV": -6.76}, "notes_on_the_results": {"doubts": ["Its saddle wasn't followed down to the reactants and the products.", "Other bonds changed too, or an inhibitor was pushed up, and the energies include that."]}}]}}, "comparison": {"about": "These are calculated steps on ideal slabs, and no forecast of whether or where a film grows, even where the methods agree. A rule that we built on such steps called 22 of 50 published cases of selective deposition rightly (44%), where always saying “no selectivity” gets 25. What follows comes from the same states as the rates above. The precursor's uptake is how often an empty site gains it for at least a second. Where the bound molecule stays that long, every collision is assumed to count, less any that a calculated saddle before that state turns back. Otherwise it's the collisions times the chance of its likeliest reaction that leaves its central atom there. It has a range where a product can fall back or carry that atom off, or where the whole molecule, if it ignored its neighbours, would fill most sites but leaves within a second, as the further step that uses that state up takes a second or no time. Where r²SCAN+rVV10 has a by-product leave within that second, its calculated exit is the further step, and gives no range. By our own criterion the inhibitor stays where a lone molecule takes the layer's form within 100 s at 100 Pa, and then can't return to the gas within a second. A form that loses an H to a metal, or an acidic one to a bare metallic nitride's N or a metal's adsorbed O (whose hop to the metal is assumed), stays instead unless it's over 0.2 eV uphill in free energy, with that H adsorbed or gone as H₂ at 0.1 Pa, and always where we lack the H's energy. The layer is then taken to be complete, unless heat removes one of its molecules, or takes one over the top of a scission on a metal (other than a β hydrogen's), within a second, which may only thin it, and the precursor then has no rate. Nor has it where a form that wouldn't last crosses such a top, or loses one of two fragments other than H, sooner than it returns to the gas. Otherwise, where no form stays the surface is taken to be clean, though a few molecules may still break there, and where only another form does, whose layer wasn't calculated, the precursor has no rate. A layer is full by our own cut-off on what a further molecule gains, and a missing molecule's site is as it was before the inhibitor came. Further bonds, cross-links and reactions of a molecule's leftover ligands are left out, and only a few sorts of loss were searched. A form that has given off a by-product is assumed not to return, though on a hydroxylated oxide it might, by taking a neighbouring OH's proton.", "the_inhibitor's_fate": {"TiN(100)": {"note": "These leave out its decomposition, which has no calculated rate.", "r²SCAN+rVV10": ["reacts too slowly to stay", "reacts too slowly to stay", "stays only if its by-product can't return"], "rev-vdW-DF2": ["reacts too slowly to stay", "reacts too slowly to stay", "doesn't stay"], "optB88-vdW": ["reacts too slowly to stay", "reacts too slowly to stay", "reacts too slowly to stay"]}, "Si₃N₄": {"r²SCAN+rVV10": ["doesn't stay", "doesn't stay", "doesn't stay"], "rev-vdW-DF2": ["doesn't stay", "doesn't stay", "doesn't stay"], "optB88-vdW": ["doesn't stay", "doesn't stay", "doesn't stay"], "HSE06-D3(BJ)": ["doesn't stay", "doesn't stay", "doesn't stay"], "ωB97M-V": ["doesn't stay", "doesn't stay", "doesn't stay"]}}, "log10_of_the_precursor's_uptake_on_TiN(100)_over_that_on_Si₃N₄": {"without the inhibitor": {"r²SCAN+rVV10": ["7.5 to 10.4", "6.9 to 9.2", "6.4 to 8.4"], "rev-vdW-DF2": [9.5, 9.0, "7.8 to 10.1"], "optB88-vdW": [7.9, 7.3, "6.7 to 8.4"], "spread": [2.5, 2.1, 1.7]}}, "at_250_C": {"the inhibitor": "By r²SCAN+rVV10, on TiN(100) the inhibitor reacts too slowly to stay, and on Si₃N₄ it doesn't stay. On TiN(100) the inhibitor would react in about 10^2.6 s, so a longer dose or a slightly lower barrier would leave some of it.", "without the inhibitor": "By r²SCAN+rVV10, on TiN(100) the precursor binds by 8.8 eV and stays, and is assumed to be taken up at every collision, which is an upper limit, as any barrier on its way in is left out. On TiN(100) its bound state already has a bond far longer than in the gas, and so is partly reacted. On Si₃N₄ the precursor is taken up by reacting (RuO₄ → RuO₄*, with new covalent bonds), at about 10^-5 s⁻¹, or at about 10^-3 s⁻¹ if the product of another path (N–H* + RuO₄ → N–RuO₃(OH)*), which can fall back, is used up at once. Its calculated uptake is at least tenfold faster on TiN(100) by all 3 methods."}}, "run_times": {"about": "Measured hours of all the calculations that this pair draws on, most of which other records share. A card is a GPU.", "programs": ["dft", "dft", "PET-MAD-S 1.6.0", "simple-dftd3 1.7"], "r²SCAN+rVV10": {"core_hours": 1307.04}, "rev-vdW-DF2": {"core_hours": 167.59}, "optB88-vdW": {"core_hours": 175.52}, "HSE06-D3(BJ)": {"core_hours": 0.11, "card_hours": 0.09}, "ωB97M-V": {"core_hours": 0.26, "card_hours": 0.03}, "searches, and other runs": {"core_hours": 340.58, "card_hours": 0.14}}}